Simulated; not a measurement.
{"formula": "AuGaTe", "space_group": "P2_1/c", "property": "orbital make-up of the electronic states", "method": {"name": "r²SCAN+rVV10, with Löwdin's projections of the states", "program": "our DFT code", "known_error": "In our tests on 61 crystals, our DFT code and VASP agreed within 0.05 eV on a centre and 1 point on a share nine times in ten, but another choice of orbitals often changes a share by 10 to 60% of itself, and typically moves a centre by 0.1 eV, or by 0.3 for an early metal's d and 0.7 for a metal's p."}, "notes": ["Our DFT code projects the states on free atoms' orbitals, made orthogonal by Löwdin's method, and our own script averages over energy, so counts and shares are approximate.", "A shell's centre is the mean energy of the middle 80% of its filled states, over all its element's atoms, and its marks are the means around their 10% and 90% points. Its count includes its share of the bonds, so a formally empty shell has one too.", "Energies are from the valence-band top, and states are counted down to −12 eV, or −17 for Ga 4s, Ga 4p, Te 5s and Te 5p. A shell may have gaps between its marks, so its centre is a mean and needn't be a level. Weight in a distant band can pull a mark far out, and the centre too.", "The shares of the highest filled and the lowest empty state are means over any states that are degenerate with them. Those within 0.3 eV can differ, since a flatter band nearby can outweigh that state.", "The rest of the states lies in shells that aren't named, such as most elements' outer s, or in no orbital, as between the atoms. Most metals' empty p shells aren't projected on, so their neighbours' counts and shares take in part of that weight.", "These states are calculated without spin–orbit coupling, which would split Au 5d and Te 5p.", "The remaining notes are on the crystal's structure and ground state.", "Without spin–orbit coupling, a narrow gap in r²SCAN+rVV10 of a compound of Sb, Te, Hg or Tl can be too wide as well as too narrow."], "structure": {"cell": {"a": 6.75, "b": 6.588, "c": 7.493, "beta": 115.87}, "sites": [["Au", "4e", 0.2329, 0.238, 0.2467], ["Ga", "4e", 0.1192, 0.6064, 0.7965], ["Te", "4e", 0.3535, 0.6201, 0.1992]], "relaxed_in": "r²SCAN+rVV10", "starting_structure": "a calculated one from the Alexandria database"}, "values": {"filled_shells": {"Au 5d": {"electrons_per_atom": 9.6, "centre_eV": -4.48, "lower_mark_eV": -5.9, "upper_mark_eV": -3.2}, "Ga 4s": {"electrons_per_atom": 1.3, "centre_eV": -6.18, "lower_mark_eV": -9.3, "upper_mark_eV": -2.1}, "Ga 4p": {"electrons_per_atom": 2.0, "centre_eV": null, "lower_mark_eV": null, "upper_mark_eV": -0.9}, "Te 5s": {"electrons_per_atom": 1.7, "centre_eV": -11.53, "lower_mark_eV": -12.5, "upper_mark_eV": -6.2}, "Te 5p": {"electrons_per_atom": 4.3, "centre_eV": -3.07, "lower_mark_eV": -6.5, "upper_mark_eV": -0.9}}, "shares_within_0.3_eV_of_the_valence_band_top_percent": {"Te 5p": 58, "Ga 4p": 26, "Ga 4s": 5, "Au 5d": 3, "Te 5s": 1, "the rest": 7}, "shares_within_0.3_eV_of_the_conduction_band_bottom_percent": {"Ga 4s": 27, "Te 5p": 21, "Ga 4p": 19, "Au 5d": 16, "Te 5s": 7, "the rest": 10}, "shares_of_the_highest_filled_state_percent": {"Te 5p": 61, "Ga 4p": 25, "Ga 4s": 4, "Au 5d": 3, "the rest": 7}, "shares_of_the_lowest_empty_state_percent": {"Ga 4s": 25, "Ga 4p": 23, "Au 5d": 16, "Te 5p": 12, "Te 5s": 11, "the rest": 13}}, "ground_state": {"method": "r²SCAN+rVV10", "program": "our DFT code", "energy_above_hull_meV_per_atom": 34, "magnetic_order": "none"}, "notes_on_the_results": {"notes": ["Part of Ga 4p lies far down, among the s bands, which pull its lower mark down to −9.9 eV, and can pull its centre too, which comes out at −3.50 eV, so neither is given as a value."]}, "run_times": {"this_property": ["Our DFT code, r²SCAN+rVV10 single point with density of states (12 atoms, 5×5×5 k-mesh, 9×9×9 k-mesh for the density of states): 38 s on 16 vCPUs (AMD EPYC)."]}}